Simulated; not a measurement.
{"formula": "Ba3Al2P4", "space_group": "Pnma", "property": "electronic permittivity and Born charges", "method": {"name": "HSE06 perturbation theory, with the ions held, on the structure from r²SCAN+rVV10", "program": "dft", "known_error": "In our tests of HSE06 on 19 crystals without moments, the electronic permittivity was typically 2% from the measured one, and at worst 35% too low."}, "notes": ["Those differ slightly, which adds to the error of any difference between the runs, and can by itself fail a check.", "The indices and the reflectance, at normal incidence, hold well below the gap and above the vibrations, and the polarisability is by Clausius and Mossotti's relation. A single permittivity is a mean over directions, and the single index and the reflectance follow from the mean electronic permittivity. The principal indices are listed lowest first, and the birefringence is their spread.", "Tensors have x along a and y in the plane of a and b, and a Born tensor is that of the atom at its site's listed position, with a row for each direction of the field. An element's sites are numbered in the structure's order.", "The structure's stability wasn't tested in HSE06.", "The remaining notes are on the crystal's structure and ground state.", "The gap in r²SCAN+rVV10 is typically 20 to 30% too narrow, by our tests."], "values": {"electronic_permittivity": 7.53, "refractive_index": 2.74, "principal_refractive_indices": [2.713, 2.719, 2.799], "birefringence": 0.087, "reflectance_below_the_gap": 0.217, "electronic_polarisability_Å3_per_formula_unit": 39.7, "electronic_permittivity_tensor": [[7.4, 0, 0], [0, 7.84, 0], [0, 0, 7.36]], "born_charges_e": [{"site": "Ba1", "mean": 2.71, "tensor": [[2.42, 0, -0.09], [0, 2.58, 0], [-0.34, 0, 3.11]]}, {"site": "Ba2", "mean": 2.69, "tensor": [[2.99, 0, 0.08], [0.04, 2.41, -0.19], [0.16, -0.2, 2.66]]}, {"site": "Al", "mean": 2.17, "tensor": [[1.76, 0.21, 0.05], [0.35, 3.0, 0.39], [0.01, 0.29, 1.74]]}, {"site": "P1", "mean": -3.2, "tensor": [[-3.5, 0, 0.37], [0, -3.22, 0], [0.36, 0, -2.87]]}, {"site": "P2", "mean": -3.0, "tensor": [[-2.75, 0, -0.22], [0, -3.36, 0], [-0.32, 0, -2.88]]}, {"site": "P3", "mean": -3.11, "tensor": [[-2.83, -0.05, -0.48], [0.09, -3.41, -0.17], [-0.45, -0.24, -3.09]]}]}, "structure": {"cell": {"a": 7.264, "b": 11.532, "c": 11.602}, "sites": [["Ba", "4c", 0.0963, 0.25, 0.2341], ["Ba", "8d", 0.0784, 0.0772, 0.8614], ["Al", "8d", 0.0582, 0.125, 0.536], ["P", "4c", 0.3074, 0.25, 0.4721], ["P", "4c", 0.4096, 0.25, 0.8308], ["P", "8d", 0.1531, 0.5568, 0.6128]], "relaxed_in": "r²SCAN+rVV10", "starting_structure": "a calculated one from the Materials Project"}, "ground_state": {"method": "r²SCAN+rVV10", "program": "dft", "energy_above_hull_meV_per_atom": 0, "magnetic_order": "none"}, "notes_on_the_results": {"notes": ["The field's first k-mesh was too coarse, so HSE06's response is from a finer one.", "The remaining notes are on the crystal's structure and ground state.", "An estimate puts this formula's other structure higher. It rests on a stored DFT result in the DFT code's r²SCAN, shifted by a fit to the scale of the DFT code's r²SCAN+rVV10. Only the shift depends on a structure that a learned potential relaxed."]}, "run_times": {"this_property": ["HSE06 single point (36 atoms, 8 k-points): 49 s on 16 vCPUs (AMD EPYC).", "HSE06 DFPT permittivity and Born charges with their ground state (36 atoms, 8 k-points): 55 min on 32 vCPUs (AMD EPYC).", "r²SCAN DFPT permittivity and Born charges with their ground state (36 atoms, 8 k-points): 3.4 min on 16 vCPUs (AMD EPYC).", "r²SCAN DFPT permittivity and Born charges with their ground state (36 atoms, 16 k-points, further k-points of its own for the field's response): 91 s on 16 vCPUs (AMD EPYC).", "HSE06 DFPT permittivity and Born charges with their ground state (36 atoms, 16 k-points, further k-points of its own for the field's response): 4.1 min on 32 vCPUs (AMD EPYC).", "Together these used 33 vCPU-hours."]}}